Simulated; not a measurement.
{"formula": "TlCu2TaS4", "space_group": "Ama2", "property": "elastic stiffness", "method": {"name": "r²SCAN, from the stresses under small strains with the atoms relaxed, at 0 K", "program": "dft", "known_error": "In our tests of r²SCAN on semiconductors and insulators without moments, the bulk modulus was typically 6% from the measured one (167 crystals), and the shear modulus 4%, mostly too high (57)."}, "notes": ["The values leave out spin–orbit coupling.", "The remaining notes are on the crystal's structure and ground state.", "r²SCAN puts Cu's and Ag's filled d levels too high, so such a compound's gap is typically 0.6 to 1.1 eV too narrow, and can close.", "With spin–orbit coupling a gap in r²SCAN is usually too narrow, so it needn't be nearer the real one than the gap without."], "caution": "Some of these results are doubtful; see the notes after them.", "values": {"bulk_modulus_GPa": null, "shear_modulus_GPa": null, "young_modulus_GPa": null, "poisson_ratio": null, "elastically_stable": null, "elastic_constants_GPa": null, "density_g_per_cm3": 5.65}, "structure": {"cell": {"a": 7.418, "b": 18.394, "c": 5.521}, "sites": [["Tl", "4b", 0.25, 0.1815, 0], ["Cu", "4a", 0, 0, 0.2263], ["Cu", "4b", 0.25, 0.394, 0.2082], ["Ta", "4b", 0.25, 0.3885, 0.7078], ["S", "4b", 0.25, 0.2909, 0.4538], ["S", "4b", 0.25, 0.493, 0.4713], ["S", "8c", 0, 0.394, 0.9524]], "relaxed_in": "r²SCAN", "starting_structure": "a calculated one from the Materials Project"}, "ground_state": {"method": "r²SCAN", "program": "dft", "energy_above_hull_meV_per_atom": 0, "magnetic_order": "none"}, "notes_on_the_results": {"notes": ["A strain of about 1% moves atoms by up to 0.30 Å, too far for the stresses to be taken as linear in it, so there are no reliable elastic constants. The crystal is very soft along that motion, or unstable. Atoms of the site Tl move furthest, one of them roughly along [20−1], under the strain ε₂ = −1%, ε₅ = +1.5% (x along a and y in the plane of a and b).", "A linear fit to the stresses all the same gives, in GPa, C₁₁ = 39.8, C₁₂ = 9.9, C₁₃ = 5.6, C₂₂ = 31.9, C₂₃ = 9.8, C₃₃ = 82.4, C₄₄ = 7.9, C₅₅ = −3.9, C₆₆ = 0.1 (atoms relaxed under strains of about 1%, x along a and y in the plane of a and b). By those the crystal would be mechanically unstable, but such a fit can't show that it is. These numbers may be far off, and don't count as results."]}, "run_times": {"this_property": ["r²SCAN relaxation in a fixed cell for the elastic constants, 6 runs (16 atoms, 48 k-points): from 21 s (5 steps) to 51 s (7 steps) on 16 vCPUs, summing to 3.5 min."]}}